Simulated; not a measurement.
{"formula": "CsCuZnTe2", "space_group": "Cmme", "property": "electric field gradients and quadrupole couplings", "method": {"name": "r²SCAN+rVV10", "program": "dft", "known_error": "In our tests on 74 crystals, 83 quadrupole couplings of various elements lay typically 10% from the measured ones, and within 25% four times in five, though small ones can be far off."}, "notes": ["The gradients are for atoms at rest. Vzz is the tensor's principal value of largest size. A coupling is the size of eQVzz/h, for the isotope's tabulated quadrupole moment Q (Stone, IAEA, INDC(NDS)-0833, 2021).", "Spin–orbit coupling is left out, which can move the gradients at and beside Te. In our tests it moved some heavy elements' by next to nothing, and Bi's in Bi₂Se₃ by over half.", "The remaining notes are on the crystal's structure and ground state.", "r²SCAN+rVV10 puts Cu's and Ag's filled d levels too high, so such a compound's gap is typically 0.6 to 1.1 eV too narrow, and can close.", "With spin–orbit coupling a gap in r²SCAN+rVV10 is usually too narrow, so it needn't be nearer the real one than the gap without."], "structure": {"cell": {"a": 6.516, "b": 14.808, "c": 6.698}, "sites": [["Cs", "4g", 0, 0.25, 0.2341], ["Cu", "4c", 0, 0, 0], ["Zn", "4b", 0.25, 0, 0.5], ["Te", "8m", 0, 0.1042, 0.7198]], "relaxed_in": "r²SCAN+rVV10", "starting_structure": "a calculated one from the Alexandria database"}, "values": {"sites": {"Cs": {"Vzz_1e21_V_per_m2": 1.82, "asymmetry": 0.4, "isotope": "133Cs", "quadrupole_coupling_size_MHz": 0.151, "highest_NQR_line_MHz": 0.032}, "Cu": {"Vzz_1e21_V_per_m2": -8.98, "asymmetry": 0.24, "Vzz_axis": "towards a neighbouring Te", "isotope": "63Cu", "quadrupole_coupling_size_MHz": 47.8, "highest_NQR_line_MHz": 24.1}, "Zn": {"Vzz_1e21_V_per_m2": -0.73, "asymmetry": 0.64, "isotope": "67Zn", "quadrupole_coupling_size_MHz": 2.15, "highest_NQR_line_MHz": 0.603}, "Te": {"Vzz_1e21_V_per_m2": 9.04, "asymmetry": 0.6}}}, "ground_state": {"method": "r²SCAN+rVV10", "program": "dft", "energy_above_hull_meV_per_atom": 78, "magnetic_order": "none"}, "notes_on_the_results": {"notes": ["By Löwdin's projections, Cu's d orbitals hold 9.85 electrons, and dxy + dx²−y² − (dxz + dyz)/2 − dz² is +0.10, with z along the axis of Vzz. These counts move charge from anions to cations, so they compare only between sites with like neighbours, and to about 0.03 electron. A positive imbalance makes Vzz more positive, but uneven p orbitals, which aren't counted, often outweigh it."]}, "run_times": {"this_property": ["r²SCAN+rVV10 single point with electric field gradients (10 atoms, 144 k-points): 35 s on 4 vCPUs (Intel Xeon).", "r²SCAN+rVV10 single point (10 atoms, 144 k-points): 88 s on 4 vCPUs (Intel Xeon).", "Together these used 8.2 vCPU-minutes."]}}